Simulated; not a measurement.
{"material": "amorphous Hf₀.₉Ca₀.₁O₁.₉ on InAlAs₂", "family": "amorphous insulators on silicon, germanium and other cubic channels", "design": {"channel": "InAlAs2", "host": "Hf", "guest": "Ca", "share": 0.1, "nitrogen": 0}, "what": "one cell of amorphous Hf₀.₉Ca₀.₁O₁.₉", "formula": "Ca3Hf31O65", "method": "Quenched from the melt with the learned potential PET-MAD, which also gave the vibrations, and relaxed with its cell in r²SCAN (our DFT code). The gap with vibrations is from one snapshot, so its difference from the gap at rest is noisy. A gap is at Γ. It passes over one filled level for every 20 anions, and up to as many empty ones that are spread over fewer than ten atoms. The optical permittivity is from r²SCAN in VASP.", "check_against_measurements": {"summary": "This method failed its check, against internal photoemission from one group on 12 channels and photoemission from seven groups on silicon. Between channels, a change in the insulator's conduction edge over the channel's valence edge was 0.68 eV off (root mean square), where 0.5 was allowed and predicting no change gives 0.70. A change of insulator was 0.69 eV off for electrons, against 0.64, and 0.87 for holes, against 0.92. Without silica, both were about twice as far off as predicting no change. Against internal photoemission, the conduction edges of insulators other than silica lay 0.5 eV too low on silicon, on average, and 0.5 eV too high on germanium. Barriers for holes were 0.7 eV too high on average, and Al₂O₃'s and HfO₂'s on silicon 0.9 to 2.3 eV too high. Nine of the alloy channels weren't compared, SiGe among them. The channel's gap, which the barrier for electrons subtracts, is unchecked, as are the density, the permittivity and the bonds.", "properties": {}}, "caveats": ["By our own rule, a cell is partly crystallised if its cations' strongest Bragg peak is over half a perfect crystal's. Glassy ones have 0.15 to 0.4 of it, and some lie between.", "The hybrid's gaps of these glasses can miss those of real films by about 2 eV either way. Silica's is 9.9 eV against a measured 8.9 (Afanas'ev and Stesmans, 2000)."], "quench_ps": 13.8, "partly_crystallised": false, "density_g_cm3": 8.436, "optical_permittivity_zz": 3.951, "gap_ev": {"r2scan": 4.742, "hse06": 5.841, "dielectric_dependent_pbe0": 6.636, "dielectric_dependent_pbe0_with_vibrations": 6.332}, "cations": {"Ca": {"anions_around": 6.0, "median_bond_angstrom": 2.358}, "Hf": {"anions_around": 6.258, "median_bond_angstrom": 2.106}}, "largest_force_left_ev_angstrom": 0.034, "structure_from_learned_potential": {"lattice_angstrom": [[10.964, 0.0, 0.0], [0.0, 10.964, 0.0], [0.0, 0.0, 10.964]], "sites_fractional": [["O", 0.142, 0.2292, 0.4159], ["Hf", 0.324, 0.2103, 0.8438], ["Hf", 0.287, 0.0139, 0.0937], ["O", 0.7362, 0.4757, 0.9801], ["O", 0.605, 0.9074, 0.6053], ["O", 0.189, 0.347, 0.8804], ["O", 0.2432, 0.5943, 0.9442], ["Hf", 0.5942, 0.3742, 0.8985], ["O", 0.9802, 0.5534, 0.8814], ["O", 0.2977, 0.8698, 0.9551], ["Hf", 0.2293, 0.1178, 0.5328], ["O", 0.4992, 0.2479, 0.7562], ["O", 0.0614, 0.4358, 0.3363], ["O", 0.898, 0.8534, 0.1044], ["O", 0.8664, 0.1239, 0.2936], ["Hf", 0.9008, 0.4916, 0.0492], ["O", 0.532, 0.712, 0.2384], ["O", 0.2938, 0.7672, 0.4245], ["Hf", 0.7743, 0.9357, 0.6914], ["O", 0.6192, 0.372, 0.5267], ["O", 0.7092, 0.0141, 0.1266], ["Hf", 0.9825, 0.0028, 0.1874], ["O", 0.2647, 0.5368, 0.4004], ["O", 0.4951, 0.5065, 0.9833], ["Hf", 0.7025, 0.7249, 0.4899], ["O", 0.8747, 0.0187, 0.8262], ["O", 0.9512, 0.3312, 0.933], ["O", 0.3671, 0.5154, 0.6173], ["Hf", 0.9522, 0.6979, 0.7669], ["O", 0.9022, 0.3309, 0.1615], ["Hf", 0.7923, 0.9274, 0.9722], ["Hf", 0.4891, 0.645, 0.6935], ["O", 0.0871, 0.7414, 0.6299], ["O", 0.5183, 0.1551, 0.5325], ["O", 0.4178, 0.3003, 0.9658], ["O", 0.4574, 0.9404, 0.1168], ["O", 0.6237, 0.2085, 0.2727], ["Hf", 0.4912, 0.8821, 0.9384], ["O", 0.7772, 0.5631, 0.4684], ["O", 0.5195, 0.7095, 0.4953], ["O", 0.6711, 0.6488, 0.6643], ["Hf", 0.0455, 0.41, 0.7698], ["Hf", 0.1653, 0.737, 0.0206], ["O", 0.7178, 0.123, 0.6885], ["O", 0.5503, 0.4702, 0.7387], ["Hf", 0.9625, 0.5069, 0.4834], ["Hf", 0.9192, 0.7193, 0.2412], ["O", 0.1376, 0.9204, 0.1279], ["Hf", 0.7194, 0.4725, 0.6386], ["Hf", 0.9961, 0.8702, 0.5088], ["O", 0.9026, 0.5213, 0.6678], ["Hf", 0.0792, 0.2433, 0.0338], ["O", 0.8104, 0.5882, 0.1814], ["O", 0.3406, 0.7541, 0.6509], ["Hf", 0.6107, 0.8778, 0.217], ["Hf", 0.4551, 0.3407, 0.5929], ["O", 0.1184, 0.9875, 0.5843], ["O", 0.8831, 0.3343, 0.4643], ["O", 0.2023, 0.1214, 0.9627], ["O", 0.0687, 0.7916, 0.8692], ["Hf", 0.2431, 0.38, 0.3108], ["Hf", 0.8382, 0.2027, 0.8256], ["O", 0.816, 0.7957, 0.8356], ["Hf", 0.5347, 0.069, 0.7048], ["O", 0.0885, 0.1543, 0.1954], ["Ca", 0.6274, 0.6147, 0.082], ["O", 0.8686, 0.9975, 0.5442], ["Hf", 0.3235, 0.4561, 0.0229], ["Hf", 0.9826, 0.2666, 0.3277], ["O", 0.9113, 0.1031, 0.0378], ["Ca", 0.2155, 0.8842, 0.7547], ["Hf", 0.3682, 0.6544, 0.2908], ["Hf", 0.4218, 0.8819, 0.5021], ["O", 0.3752, 0.2978, 0.4186], ["O", 0.7525, 0.7986, 0.3244], ["O", 0.7428, 0.3496, 0.7705], ["O", 0.8539, 0.7803, 0.6021], ["Hf", 0.7534, 0.1903, 0.1457], ["O", 0.2752, 0.7202, 0.1653], ["O", 0.0273, 0.638, 0.1126], ["Hf", 0.2327, 0.6325, 0.5566], ["O", 0.9927, 0.8901, 0.3297], ["O", 0.1795, 0.3661, 0.1258], ["O", 0.4902, 0.7291, 0.8493], ["O", 0.6985, 0.2278, 0.9716], ["Ca", 0.7351, 0.1788, 0.483], ["O", 0.2859, 0.2397, 0.6617], ["O", 0.3494, 0.153, 0.1991], ["O", 0.6461, 0.8145, 0.035], ["O", 0.3669, 0.9946, 0.6391], ["O", 0.114, 0.4895, 0.6053], ["O", 0.3676, 0.4804, 0.2042], ["O", 0.992, 0.6733, 0.4082], ["Hf", 0.4627, 0.1433, 0.3399], ["O", 0.9775, 0.2552, 0.717], ["O", 0.5368, 0.961, 0.3629], ["O", 0.3237, 0.0251, 0.4115], ["O", 0.6361, 0.9646, 0.8442], ["O", 0.4189, 0.0493, 0.8623]]}, "structure_after_r2scan": {"lattice_angstrom": [[10.97, 0.03, -0.079], [0.03, 11.04, 0.052], [-0.079, 0.052, 10.88]], "sites_fractional": [["O", 0.1436, 0.233, 0.4173], ["Hf", 0.3244, 0.2115, 0.8448], ["Hf", 0.2901, 0.0081, 0.087], ["O", 0.7374, 0.4771, 0.9778], ["O", 0.6015, 0.9088, 0.6063], ["O", 0.1917, 0.3493, 0.8812], ["O", 0.244, 0.5947, 0.9473], ["Hf", 0.5938, 0.3733, 0.8982], ["O", 0.9808, 0.5537, 0.8838], ["O", 0.2984, 0.8669, 0.95], ["Hf", 0.2295, 0.1166, 0.5332], ["O", 0.4989, 0.2487, 0.7564], ["O", 0.056, 0.4364, 0.3344], ["O", 0.9016, 0.8544, 0.1037], ["O", 0.8685, 0.123, 0.2952], ["Hf", 0.9002, 0.4905, 0.0509], ["O", 0.5356, 0.7108, 0.2404], ["O", 0.2949, 0.7693, 0.4242], ["Hf", 0.7716, 0.9346, 0.6903], ["O", 0.6166, 0.3712, 0.525], ["O", 0.7121, 0.0122, 0.1286], ["Hf", 0.9847, 0.0038, 0.1863], ["O", 0.2589, 0.5427, 0.3982], ["O", 0.4959, 0.5044, 0.9842], ["Hf", 0.7027, 0.7214, 0.4885], ["O", 0.8724, 0.0172, 0.8265], ["O", 0.953, 0.333, 0.9362], ["O", 0.3663, 0.5166, 0.6143], ["Hf", 0.9509, 0.6972, 0.7672], ["O", 0.8949, 0.3306, 0.1644], ["Hf", 0.7914, 0.9258, 0.9721], ["Hf", 0.4898, 0.6439, 0.6916], ["O", 0.0855, 0.7433, 0.6316], ["O", 0.515, 0.1553, 0.5327], ["O", 0.42, 0.3, 0.9667], ["O", 0.46, 0.9333, 0.1138], ["O", 0.6244, 0.2052, 0.2759], ["Hf", 0.4924, 0.8787, 0.9362], ["O", 0.7757, 0.5606, 0.4669], ["O", 0.519, 0.711, 0.4955], ["O", 0.6721, 0.645, 0.6631], ["Hf", 0.0432, 0.4101, 0.7717], ["Hf", 0.1658, 0.7362, 0.0215], ["O", 0.7158, 0.122, 0.6897], ["O", 0.5505, 0.4691, 0.7367], ["Hf", 0.9606, 0.5055, 0.483], ["Hf", 0.9227, 0.7201, 0.2404], ["O", 0.1378, 0.9236, 0.1234], ["Hf", 0.7187, 0.4694, 0.6377], ["Hf", 0.9934, 0.8711, 0.5086], ["O", 0.9016, 0.5189, 0.6687], ["Hf", 0.0829, 0.2424, 0.0347], ["O", 0.8133, 0.5909, 0.1807], ["O", 0.3393, 0.7527, 0.6519], ["Hf", 0.612, 0.8773, 0.2181], ["Hf", 0.4534, 0.3416, 0.5907], ["O", 0.1169, 0.9882, 0.5808], ["O", 0.8828, 0.3331, 0.4667], ["O", 0.2018, 0.1222, 0.9601], ["O", 0.067, 0.791, 0.8695], ["Hf", 0.2391, 0.3871, 0.312], ["Hf", 0.8388, 0.2006, 0.8305], ["O", 0.816, 0.7957, 0.8346], ["Hf", 0.5334, 0.0713, 0.7067], ["O", 0.0872, 0.1557, 0.1976], ["Ca", 0.6283, 0.6145, 0.0817], ["O", 0.8664, 0.9968, 0.5442], ["Hf", 0.3254, 0.4546, 0.023], ["Hf", 0.9812, 0.2666, 0.3295], ["O", 0.9102, 0.1062, 0.0359], ["Ca", 0.2129, 0.8826, 0.7527], ["Hf", 0.3707, 0.6569, 0.292], ["Hf", 0.4217, 0.8843, 0.5018], ["O", 0.376, 0.3015, 0.4131], ["O", 0.7562, 0.7988, 0.3257], ["O", 0.7428, 0.3465, 0.7709], ["O", 0.8511, 0.78, 0.6004], ["Hf", 0.7528, 0.188, 0.1486], ["O", 0.2812, 0.7319, 0.1661], ["O", 0.0319, 0.6393, 0.116], ["Hf", 0.23, 0.6351, 0.5557], ["O", 0.997, 0.8902, 0.3291], ["O", 0.1799, 0.3662, 0.1268], ["O", 0.4958, 0.7264, 0.8486], ["O", 0.6973, 0.2284, 0.9732], ["Ca", 0.7343, 0.1785, 0.4828], ["O", 0.286, 0.2395, 0.6604], ["O", 0.3541, 0.1448, 0.1916], ["O", 0.649, 0.8132, 0.0361], ["O", 0.3657, 0.9948, 0.6401], ["O", 0.1126, 0.4913, 0.607], ["O", 0.3648, 0.4854, 0.2049], ["O", 0.9938, 0.6719, 0.4103], ["Hf", 0.4612, 0.1442, 0.3386], ["O", 0.977, 0.2542, 0.7226], ["O", 0.5356, 0.9615, 0.3613], ["O", 0.323, 0.0275, 0.4104], ["O", 0.6348, 0.964, 0.845], ["O", 0.4187, 0.0506, 0.8662]]}, "run_times": ["r²SCAN and HSE06 on the channel's crystal in our DFT code (8 atoms): 322 s on 16 vCPUs (Intel Xeon).", "melt, quench and vibrations of the glass with PET-MAD, 6 runs (99 atoms): 1,165 to 2,119 s each on 4 vCPUs (AMD EPYC, Intel Xeon).", "r²SCAN relaxation of the glass in our DFT code, 6 runs (99 atoms): 106 to 568 s each on 16 vCPUs (AMD EPYC, Intel Xeon).", "levels of the glass in our DFT code, once with HSE06 and twice with dielectric-dependent PBE0, 6 runs (99 atoms): 459 to 1,024 s each on 16 vCPUs (AMD EPYC, Intel Xeon).", "melt and quench of the insulator on the channel with PET-MAD, 10 runs (239 atoms): 712 to 2,001 s each on 16 vCPUs (AMD EPYC, Intel Xeon).", "r²SCAN relaxation of the stack in our DFT code, 10 runs (239 atoms): 328 to 1,523 s each on 16 vCPUs (AMD EPYC, Intel Xeon)."]}